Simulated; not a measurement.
{"title": "Condensation, on AlN(10-10), with one NH₂ on each top Al and one H on each top N: first HfCl₄ binds at N–H and loses Cl as HCl; then NH₃ replaces the grafted group's Cl with NH₂, releasing HCl (three times); and in this step the grafted group loses NH₂ as NH₃ to another N–H", "sort": "condensation", "process": "Steps of this sort occur in a film's cross-linking during atomic layer deposition. These molecules and this surface are one of many combinations that were calculated for comparison, and need not be a working process.", "equation": "N–H* + N–Hf(NH₂)₃* → (N)₂Hf(NH₂)₂* + NH₃", "notation": "A star marks what is bound to the surface. The atoms before a grafted atom count the surface's hydrogens that its ligands have taken, and it may be bonded to more.", "surface": "AlN(10-10), with one NH₂ on each top Al and one H on each top N, carrying the product of N–H* + HfCl₄ → N–HfCl₃* + HCl, and then of N–HfCl₃* + NH₃ → N–HfCl₂(NH₂)* + HCl, and then of N–HfCl₂(NH₂)* + NH₃ → N–HfCl(NH₂)₂* + HCl, and then of N–HfCl(NH₂)₂* + NH₃ → N–Hf(NH₂)₃* + HCl. Its Hf atom is bonded to one NH and one NH₂ of the face's own", "molecules": ["HfCl₄, hafnium tetrachloride", "NH₃, ammonia"], "series": [{"series": "on several surfaces: first HfCl₄ binds at X–H and loses Cl as HCl; then NH₃ replaces the grafted group's Cl with NH₂, releasing HCl (three times); and in this step the grafted group loses NH₂ as NH₃ to another X–H", "what_changes": "the surface", "here": "AlN(10-10), with one NH₂ on each top Al and one H on each top N"}, {"series": "on AlN(10-10), with one NH₂ on each top Al and one H on each top N: first MCl₄ binds at N–H and loses Cl as HCl; then NH₃ replaces the grafted group's Cl with NH₂, releasing HCl (three times); and in this step the grafted group loses NH₂ as NH₃ to another N–H", "what_changes": "the central atom M", "here": "Hf"}], "method": {"slab": "The slab was cut from the bulk crystal, with 4 bilayers and the same ending on its back. That and the lowest 2 bilayers are held. The best arrangements from annealing with the learned potential PET-MAD-S were at most 0.01 eV lower in DFT. The cell has r²SCAN+rVV10's own lattice constants. For this record DFT relaxed all but the 72 held atoms of the slab's 153 (Al₄₈HfN₆₃H₄₁), in a periodic cell of 10.56 by 9.95 Å at 118° (0.93 nm²) that is 30 Å high.", "dft": "Plane-wave PAW DFT in our DFT code, with a cutoff of 510 eV (around which the plane waves fade out), the Γ point alone, Gaussian smearing of 0.01 eV and a dipole correction. Each gas is one molecule in a box, at the same cutoff. Structures were converged on r²SCAN+rVV10's own forces, to 0.03 eV/Å unless a doubt says otherwise, by our optimiser, in which a learned potential only chooses the next point. Each energy is then a single point with a search for lower electronic states, magnetic ones included. The values in HSE06-D3(BJ), rev-vdW-DF2, RPBE and ωB97M-V are such single points on r²SCAN+rVV10's structures, and not those methods' own minima or saddles. RPBE has no dispersion term, so can put a state that dispersion binds, as it does a large adsorbed molecule, far too high.", "search": "Paths were searched with the potential PET-MAD (PET-MAD-S 1.6, learned from r²SCAN without spin), with D3(BJ) added. From 27 choices of reacting atoms it relaxed 210 poses with the bonds half made, tried to climb from 32 of them to saddles, and drove the bonds from 20 other starts, and found 44 paths, repeats included. The choices were of these sorts: at an NH₂ bonded to one Al and one Hf, with that group's own hydrogen; at an NH bonded to three Al, with that group's own hydrogen; at an NH₂ bonded to one Al, with that group's own hydrogen; at an NH bonded to three Al, with the proton of a neighbour, an NH₂ bonded to one Al; at an NH₂ bonded to one Al, with the proton of a neighbour, an NH₂ bonded to one Al; at an NH₂ bonded to one Al and one Hf, with the proton of a neighbour, an NH bonded to three Al; at an NH bonded to three Al, with the proton of a neighbour, an NH bonded to three Al. A second learned potential made 188 further searches for saddles. 9 of the lowest paths were then tried in DFT. The record gives one that runs downhill from the gas if there is one, and otherwise the lowest, preferring those without side reactions. Each saddle has a negative curvature in DFT, and was followed down on both sides. A lower path, or another reaction altogether, may exist.", "zero_point_terms": "They are harmonic, from the vibrations of 20 atoms at and around the reacting bonds, with all the others held. Each is for r²SCAN+rVV10's own states, and needn't suit a method whose value is between others.", "warnings": "The optimiser's points go through the program's interface for dynamics, which can warn of a trajectory's energy whenever the search jumps to an unrelated structure. A real change of electronic state at a given structure shows against its single point, and is then listed as a doubt."}, "known_errors": ["This sort of step hasn't been checked against measurements. Where 17 of our saddles' energies from the gas were set against experiments, mostly for small molecules on silicon and metals, r²SCAN+rVV10 was off by 0.38 eV on average (70% of their mean size), and too low in 16. On the same structures the error was 0.30 eV (55%) in rev-vdW-DF2, 0.28 eV (51%) in RPBE.", "In 97 random steps of this kind, searched with one potential, a second search with twice the tries found a path more than 0.1 eV lower, or one with no barrier, in 16, where barriers averaged 0.9 eV. Three slower ones hadn't ended, and neither search can find a mechanism that wasn't among its routes.", "On our structures, mostly of non-metals, VASP's single points repeated 133 of r²SCAN+rVV10's barriers to 0.008 eV on average (1% of their mean size), and 159 reaction energies to 0.012 eV (1%). A finer k-mesh moved such values by under 0.01 eV on average (under 1%), and by 0.17 eV at most.", "Energies are electronic ones, extrapolated to no smearing, with no zero-point, thermal or entropy terms and no spin–orbit coupling. They hold for this slab and coverage, and the slab's size wasn't varied for this case."], "doubts": ["Some of these results are doubtful; see the notes after them."], "reacting_bonds": {"site_and_mechanism": "at an NH₂ bonded to one Al and one Hf, with the proton of a neighbour, an NH bonded to three Al", "bonds_to_form": ["H114–N148"], "bonds_to_break": ["N91–H114"], "bonds_free_to_break_or_stay": ["Hf144–N148"]}, "outcome": "One saddle was found on the path. The path's largest rise is from the surface before the step to the products apart.", "values": [{"quantity": "barrier", "definition": "The energy of the saddle less that of the surface before the step. The path itself starts 0.23 eV above the latter, and no barrier between those two was calculated.", "eV": {"r²SCAN+rVV10": 0.49, "HSE06-D3(BJ)": 0.46, "rev-vdW-DF2": 0.45, "RPBE": 0.62, "ωB97M-V": 0.64}, "agreement": "The slab's 4 methods with dispersion span 0.19 eV, or 39% of r²SCAN+rVV10's value.", "zero_point_term_to_add_eV": {"r²SCAN+rVV10": -0.09}}, {"quantity": "reverse barrier", "definition": "The energy of the saddle less that of the path's end.", "eV": {"r²SCAN+rVV10": 0.25, "HSE06-D3(BJ)": 0.26, "rev-vdW-DF2": 0.24, "RPBE": 0.3, "ωB97M-V": 0.35}, "agreement": "The slab's 4 methods with dispersion span 0.11 eV, or 44% of r²SCAN+rVV10's value.", "zero_point_term_to_add_eV": {"r²SCAN+rVV10": -0.16}}, {"quantity": "largest rise", "definition": "Each method's own largest rise from one state to a later one, between the reactants and the products, among the states that it calculated. In r²SCAN+rVV10 it's from the surface before the step to the products apart.", "eV": {"r²SCAN+rVV10": 1.5, "HSE06-D3(BJ)": 1.45, "rev-vdW-DF2": 1.36, "RPBE": 0.94, "ωB97M-V": 1.57}, "agreement": "The slab's 4 methods with dispersion span 0.21 eV, or 14% of r²SCAN+rVV10's value.", "zero_point_term_to_add_eV": {"r²SCAN+rVV10": -0.08}}, {"quantity": "reaction energy", "definition": "The energy of the products apart less that of the surface before the step. It's negative where the step releases energy. The surface after was relaxed from this path's end, and may not be in its lowest form.", "eV": {"r²SCAN+rVV10": 1.5, "HSE06-D3(BJ)": 1.45, "rev-vdW-DF2": 1.36, "RPBE": 0.94, "ωB97M-V": 1.57}, "agreement": "The slab's 4 methods with dispersion agree on the sign, and span 0.21 eV, or 14% of r²SCAN+rVV10's value. RPBE, without dispersion, has the same sign as r²SCAN+rVV10.", "zero_point_term_to_add_eV": {"r²SCAN+rVV10": -0.08}}, {"quantity": "reaction energy to the lowest product found", "definition": "The same equation's energy, to the lowest product of a separate search over sites and conformers, which a learned potential proposed and DFT relaxed. No path to that product was calculated. This case's series take this value. Its route or site, before it relaxed: at an NH bonded to three Al, with that group's own hydrogen. In it N93 is bonded to Al76, Al78, Al87 and Hf144; Hf144 is bonded to N103, N151, N145, N93 and N105.", "eV": {"r²SCAN+rVV10": -0.21, "HSE06-D3(BJ)": -0.3, "rev-vdW-DF2": -0.22, "RPBE": -0.26, "ωB97M-V": -0.25}, "agreement": "The slab's 4 methods with dispersion agree on the sign, and span 0.09 eV, or 43% of r²SCAN+rVV10's value. RPBE, without dispersion, has the same sign as r²SCAN+rVV10."}, {"quantity": "reaction energy before anything leaves", "definition": "The energy of the path's end less that of the surface before the step.", "eV": {"r²SCAN+rVV10": 0.23, "HSE06-D3(BJ)": 0.21, "rev-vdW-DF2": 0.21, "RPBE": 0.32, "ωB97M-V": 0.3}, "agreement": "The slab's 4 methods with dispersion agree on the sign, and span 0.09 eV, or 39% of r²SCAN+rVV10's value. RPBE, without dispersion, has the same sign as r²SCAN+rVV10.", "zero_point_term_to_add_eV": {"r²SCAN+rVV10": 0.06}}, {"quantity": "desorption energy of what leaves", "definition": "The energy of the products apart less that of the path's end. It includes the surface's relaxation afterwards, and no barrier to it was searched for.", "eV": {"r²SCAN+rVV10": 1.27, "HSE06-D3(BJ)": 1.25, "rev-vdW-DF2": 1.15, "RPBE": 0.63, "ωB97M-V": 1.27}, "agreement": "The slab's 4 methods with dispersion agree on the sign, and span 0.12 eV, or 9% of r²SCAN+rVV10's value. RPBE, without dispersion, has the same sign as r²SCAN+rVV10.", "zero_point_term_to_add_eV": {"r²SCAN+rVV10": -0.14}}], "rate_constants": {"about": "log₁₀ of rates in s⁻¹ over one saddle at one site, by harmonic transition-state theory. Each takes its method's energies, and r²SCAN+rVV10's quantum vibrations of the atoms that the zero-point terms cover, with those under 50 cm⁻¹ raised to that. The spread is that of the methods with dispersion. It isn't the whole error, since tunnelling, other paths, anharmonic motion and the other atoms' entropy are left out. None is given where a barrier is too low for the theory, or from a molecule that the method binds by under 3kT. They haven't been checked against measurements, and aren't rates of growth or etching.", "tables": [{"of": "From the surface before the step over the saddle. The products lie above this saddle, so the whole step can be far slower.", "rates": [{"celsius": 100, "log10_per_second": {"r²SCAN+rVV10": 6.9, "HSE06-D3(BJ)": 7.2, "rev-vdW-DF2": 7.3, "RPBE": 5.1, "ωB97M-V": 4.8}, "spread_in_decades": 2.5}, {"celsius": 200, "log10_per_second": {"r²SCAN+rVV10": 8.0, "HSE06-D3(BJ)": 8.3, "rev-vdW-DF2": 8.3, "RPBE": 6.6, "ωB97M-V": 6.3}, "spread_in_decades": 2.0}, {"celsius": 300, "log10_per_second": {"r²SCAN+rVV10": 8.7, "HSE06-D3(BJ)": 8.9, "rev-vdW-DF2": 9.0, "RPBE": 7.5, "ωB97M-V": 7.3}, "spread_in_decades": 1.7}, {"celsius": 400, "log10_per_second": {"r²SCAN+rVV10": 9.2, "HSE06-D3(BJ)": 9.4, "rev-vdW-DF2": 9.5, "RPBE": 8.2, "ωB97M-V": 8.1}, "spread_in_decades": 1.4}]}, {"of": "Backwards from the path's end over the saddle. The molecule can desorb instead, so this doesn't rank gases by how readily they react.", "rates": [{"celsius": 100, "log10_per_second": {"r²SCAN+rVV10": 11.4, "HSE06-D3(BJ)": 11.4, "rev-vdW-DF2": 11.6, "RPBE": 10.7, "ωB97M-V": 10.2}, "spread_in_decades": 1.4}, {"celsius": 200, "log10_per_second": {"r²SCAN+rVV10": 11.8, "HSE06-D3(BJ)": 11.8, "rev-vdW-DF2": 11.9, "RPBE": 11.2, "ωB97M-V": 10.8}, "spread_in_decades": 1.1}, {"celsius": 300, "log10_per_second": {"r²SCAN+rVV10": 12.0, "HSE06-D3(BJ)": 12.0, "rev-vdW-DF2": 12.1, "RPBE": 11.6, "ωB97M-V": 11.2}, "spread_in_decades": 0.9}, {"celsius": 400, "log10_per_second": {"r²SCAN+rVV10": 12.2, "HSE06-D3(BJ)": 12.2, "rev-vdW-DF2": null, "RPBE": 11.8, "ωB97M-V": 11.5}}]}]}, "states": {"about": "All of these are r²SCAN+rVV10's, unless a key names another method. An atom's number is its place in the cell, and a bonded neighbour is any atom within about 1.3 times the sum of the covalent radii, which at a saddle can be a mere contact. Energies count from the surface before the step, with any arriving gas far away. An imaginary wavenumber is from DFT's curvature along a direction that the optimiser's model gave, so its size is a lower limit. Stiff vibrations are the harmonic ones above 1300 cm⁻¹, of the atoms around the reacting bonds alone. A slab's gap and edges are those of the whole thin slab at its k-points, surface states and underside included, so they aren't the material's own. Where a molecule has no bound empty level, its LUMO is a state of its box. The dipole is the whole cell's, and is positive where its positive end is on top.", "in_order": [{"state": "the surface before the step", "is": "a minimum", "energy_eV": 0.0, "lengths_Å": {"H114–N148": 2.93, "N91–H114": 1.03, "Hf144–N148": 2.09}, "bonded_neighbours_Å": {"N91": "H114 1.03, Al76 1.87, Al74 1.88, Al85 1.89", "H114": "N91 1.03", "Hf144": "N103 2.04, N145 2.05, N148 2.09, N151 2.09, N97 2.42", "N148": "H150 1.01, H149 1.01, Hf144 2.09"}, "bader_charges_e": {"N91": -2.1, "H114": 0.4, "Hf144": 2.54, "N148": -1.37}, "gap_eV": {"r²SCAN+rVV10": 3.74, "HSE06-D3(BJ)": 4.48}, "band_edges_from_the_vacuum_eV": {"r²SCAN+rVV10": {"highest_filled": -5.35, "lowest_empty": -1.62}, "HSE06-D3(BJ)": {"highest_filled": -5.98, "lowest_empty": -1.5}}, "dipole_e_Å": -0.25}, {"state": "the path's start", "is": "a minimum", "energy_eV": 0.23, "lengths_Å": {"H114–N148": 2.37, "N91–H114": 1.03, "Hf144–N148": 2.07}}, {"state": "the saddle", "is": "a saddle", "energy_eV": 0.49, "lengths_Å": {"H114–N148": 1.36, "N91–H114": 1.28, "Hf144–N148": 2.18}, "angles_deg": {"N91–H114–N148": 172, "Hf144–N148–H114": 107}, "imaginary_wavenumber_per_cm": 1030, "bonded_neighbours_Å": {"N91": "H114 1.28, Al76 1.85, Al74 1.85, Al85 1.86", "H114": "N91 1.28, N148 1.36", "Hf144": "N151 2.03, N103 2.05, N145 2.07, N148 2.18, N97 2.32", "N148": "H149 1.02, H150 1.02, H114 1.36, Hf144 2.18"}, "bader_charges_e": {"N91": -2.29, "H114": 0.49, "Hf144": 2.53, "N148": -1.32}, "gap_eV": {"r²SCAN+rVV10": 3.93, "HSE06-D3(BJ)": 4.71}, "dipole_e_Å": 0.0}, {"state": "the path's end", "is": "a minimum", "energy_eV": 0.23, "lengths_Å": {"H114–N148": 1.05, "N91–H114": 1.89, "Hf144–N148": 2.32}, "bonded_neighbours_Å": {"N91": "Al76 1.82, Al74 1.82, Al85 1.82", "H114": "N148 1.05", "Hf144": "N151 2.02, N103 2.03, N145 2.07, N97 2.25, N148 2.32", "N148": "H149 1.02, H150 1.03, H114 1.05, Hf144 2.32"}, "bader_charges_e": {"N91": -2.41, "H114": 0.46, "Hf144": 2.52, "N148": -1.24}, "gap_eV": {"r²SCAN+rVV10": 3.61, "HSE06-D3(BJ)": 4.33}, "dipole_e_Å": 0.25}, {"state": "the surface after the step", "is": "a minimum", "bonded_neighbours_Å": {"N91": "Al85 1.80, Al76 1.81, Al74 1.81", "Hf144": "N103 2.00, N145 2.02, N151 2.02, N97 2.14"}, "bader_charges_e": {"N91": -2.43, "Hf144": 2.48}, "gap_eV": {"r²SCAN+rVV10": 3.49, "HSE06-D3(BJ)": 4.11}, "band_edges_from_the_vacuum_eV": {"r²SCAN+rVV10": {"highest_filled": -4.5, "lowest_empty": -1.01}, "HSE06-D3(BJ)": {"highest_filled": -5.06, "lowest_empty": -0.95}}, "dipole_e_Å": 0.4}, {"state": "the leaving gas", "is": "a molecule of NH₃", "lengths_Å": {"H114–N148": 1.01}, "stiff_vibrations_per_cm": [1670, 1671, 3473, 3593, 3594], "bonded_neighbours_Å": {"H114": "N148 1.01", "N148": "H149 1.01, H150 1.01, H114 1.01"}, "bader_charges_e": {"H114": 0.35, "N148": -1.05}, "homo_lumo_gap_eV": {"r²SCAN+rVV10": 6.23, "HSE06-D3(BJ)": 6.76}}]}, "structures": {"about": "Positions in Å of the reacting groups and the atoms that hold them, with the vacuum along +z. The slab is periodic in its plane, so two bonded atoms may be printed a cell apart. The minima and saddles are r²SCAN+rVV10's.", "the path's start": "Al74 0.00 0.02 16.60; Al76 2.73 1.48 16.60; Al85 2.58 -1.49 17.51; N91 1.67 0.18 17.46; N97 3.00 -1.93 19.29; N103 5.44 -0.56 19.27; H114 1.53 0.48 18.44; Hf144 3.94 -0.30 20.71; N145 4.48 1.72 20.97; N148 1.94 0.22 20.76; H149 1.15 -0.39 20.60; H150 1.56 1.16 20.78; N151 4.37 -1.43 22.35", "the saddle": "Al74 0.04 0.02 16.62; Al76 2.70 1.45 16.62; Al85 2.56 -1.47 17.46; N91 1.67 0.17 17.47; N97 2.93 -1.98 19.27; N103 5.35 -0.40 19.32; H114 1.64 0.31 18.75; Hf144 3.76 -0.27 20.61; N145 4.09 1.65 21.31; N148 1.72 0.32 20.10; H149 1.01 -0.35 20.37; H150 1.30 1.24 20.27; N151 3.98 -1.44 22.25", "the path's end": "Al74 0.05 0.03 16.61; Al76 2.69 1.44 16.62; Al85 2.53 -1.42 17.46; N91 1.66 0.18 17.44; N97 2.86 -1.92 19.29; N103 5.36 -0.39 19.33; H114 1.40 0.16 19.31; Hf144 3.77 -0.33 20.59; N145 3.87 1.62 21.27; N148 1.53 0.22 20.35; H149 0.90 -0.45 20.77; H150 1.16 1.16 20.52; N151 4.17 -1.42 22.25"}, "notes_on_the_results": {"doubts": ["This path's product lies 1.7 eV above the lowest that was found in r²SCAN+rVV10, so the rise to it is this path's alone, and the step's may be far lower."]}, "run_times": ["search for the lowest product with the learned potential PET-MAD and D3(BJ), 5 runs (149 to 155 atoms): 577 to 903 s each on 16 vCPUs (AMD EPYC, Intel Xeon).", "first guesses at the step's saddles with the learned potential PET-MAD and D3(BJ), 5 runs (149 to 155 atoms): 481 to 1,122 s each on 16 vCPUs (AMD EPYC, Intel Xeon).", "relaxations with a learned potential, and not DFT, 5 runs (147 to 153 atoms): 29 to 59 s each on one shared H100.", "checks of the proposed structures with the learned potential PET-MAD and D3(BJ), 6 runs (149 to 155 atoms): 31 to 260 s each on 8 vCPUs (AMD EPYC, Intel Xeon).", "r²SCAN+rVV10 relaxation in our DFT code, with the learned potential PET-MAD choosing the steps, 24 runs (144 to 153 atoms): 29 to 183 s each on 16 vCPUs (AMD EPYC, Intel Xeon).", "r²SCAN+rVV10 single point in our DFT code, with a search for lower electronic states, 29 runs (144 to 153 atoms): 32 to 176 s each on 16 vCPUs (AMD EPYC, Intel Xeon).", "r²SCAN+rVV10 relaxation of a molecule in our DFT code, with the learned potential PET-MAD choosing the steps, 3 runs (4 to 5 atoms): 14 to 43 s each on 8 vCPUs (AMD EPYC, Intel Xeon).", "r²SCAN+rVV10 single point of a molecule in our DFT code, with a search for lower electronic states, 3 runs (4 to 5 atoms): 14 to 42 s each on 8 vCPUs (AMD EPYC, Intel Xeon).", "search for the step's paths with the learned potential PET-MAD and D3(BJ) (153 atoms): 5,790 s on 16 vCPUs (AMD EPYC).", "searches for saddles and their ends with a learned potential, and not DFT, 3 runs (153 atoms): 34 to 418 s each on one shared H100.", "turning groups about their bonds, with no energies: 3 s on 4 vCPUs (Intel Xeon).", "r²SCAN+rVV10 search for saddles and their ends in our DFT code, with the learned potential PET-MAD choosing the steps (153 atoms): 3,852 s on 16 vCPUs (Intel Xeon).", "rev-vdW-DF2 single point in our DFT code, with a search for lower electronic states, 2 runs (149 to 153 atoms): 48 to 66 s each on 16 vCPUs (AMD EPYC, Intel Xeon).", "RPBE single point in our DFT code, with a search for lower electronic states, 2 runs (149 to 153 atoms): 21 to 22 s each on 16 vCPUs (AMD EPYC).", "HSE06-D3(BJ) single point in our DFT code, with a search for lower electronic states, 2 runs (149 to 153 atoms): 120 to 223 s each on 16 vCPUs (AMD EPYC, Intel Xeon).", "ωB97M-V single point in our DFT code, with a search for lower electronic states, 2 runs (149 to 153 atoms): 534 to 580 s each on 16 vCPUs (AMD EPYC).", "rev-vdW-DF2 single point of a molecule in our DFT code, with a search for lower electronic states (4 atoms): 26 s on 8 vCPUs (Intel Xeon).", "RPBE single point of a molecule in our DFT code, with a search for lower electronic states (4 atoms): 17 s on 8 vCPUs (Intel Xeon).", "HSE06-D3(BJ) single point of a molecule in our DFT code, with a search for lower electronic states (4 atoms): 29 s on 8 vCPUs (Intel Xeon).", "ωB97M-V single point of a molecule in our DFT code, with a search for lower electronic states (4 atoms): 99 s on 8 vCPUs (Intel Xeon).", "rev-vdW-DF2 single points on 3 structures in our DFT code, with a search for lower electronic states (153 atoms): 134 s on 16 vCPUs (AMD EPYC).", "RPBE single points on 3 structures in our DFT code, with a search for lower electronic states (153 atoms): 65 s on 16 vCPUs (AMD EPYC).", "HSE06-D3(BJ) single points on 3 structures in our DFT code, with a search for lower electronic states (153 atoms): 372 s on 16 vCPUs (AMD EPYC).", "ωB97M-V single points on 3 structures in our DFT code, with a search for lower electronic states (153 atoms): 1,435 s on 16 vCPUs (AMD EPYC).", "r²SCAN+rVV10 force constants by finite differences in our DFT code, 4 runs (149 to 153 atoms): 573 to 830 s each on 16 vCPUs (AMD EPYC, Intel Xeon).", "r²SCAN+rVV10 force constants by finite differences in our DFT code (4 atoms): 112 s on 8 vCPUs (Intel Xeon)."]}